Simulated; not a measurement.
{"formula": "Y2NiPd3Ga4", "space_group": "P-4m2", "property": "relaxed structure and formation energy", "method": {"name": "r²SCAN", "program": "dft", "known_error": "On magnetic metals in our tests, it missed measured formation enthalpies by 0.08 eV per atom and volumes by 2% on average. Its competing phases and elements may have used any of our builds. Put on one zero, their energies agreed within 0.13 meV per atom in nine of ten, but about one magnetic run in fifty ended in another state."}, "notes": ["A learned potential took the relaxation's first steps, and DFT finished it. No distortion of lower symmetry was looked for, except any that an order of spins or orbitals brings, so the crystal may be unstable against one.", "The hull is built from a list of measured and predicted phases of these elements, in the same method. Most of those were relaxed by a learned potential and then loosely by DFT, which in a few left the potential's cell as it was.", "In our tests the cohesive energies of 22 transition metals missed by 0.4 eV per atom on average, and a compound carries its elements' errors in proportion.", "The states at the Fermi level are averaged over about 0.1 eV.", "A label such as Pd1 counts that element's sites, in the structure's order.", "Our list of phases has no other structure of this formula, so none was compared."], "caution": "Some of these results are doubtful; see the notes after them.", "structure": {"cell": {"a": 4.089, "c": 10.65}, "sites": [["Y", "2g", 0, 0.5, 0.2456], ["Ni", "1a", 0, 0, 0], ["Pd", "1b", 0.5, 0.5, 0], ["Pd", "2g", 0, 0.5, 0.642], ["Ga", "1c", 0.5, 0.5, 0.5], ["Ga", "1d", 0, 0, 0.5], ["Ga", "2g", 0, 0.5, 0.8741]], "relaxed_in": "r²SCAN", "before_relaxation": {"source": "a calculated one from the Alexandria database", "space_group": "P-4m2", "cell": {"a": 4.005, "c": 11.355}, "sites": [["Y", "2g", 0, 0.5, 0.2448], ["Ni", "1a", 0, 0, 0], ["Pd", "1b", 0.5, 0.5, 0], ["Pd", "2g", 0, 0.5, 0.6483], ["Ga", "1c", 0.5, 0.5, 0.5], ["Ga", "1d", 0, 0, 0.5], ["Ga", "2g", 0, 0.5, 0.8704]]}}, "values": {"formation_energy_eV_per_atom": -0.758, "energy_above_hull_meV_per_atom": 39, "cohesive_energy_eV_per_atom": 4.41, "band_gap_eV": 0.0, "states_at_fermi_level_per_eV_per_atom": 0.61, "unenhanced_sommerfeld_coefficient_mJ_per_K2_per_mol_of_atoms": 1.44, "density_g_per_cm3": 7.78, "volume_Å3_per_atom": 17.81, "magnetic_order": "antiferromagnetic", "kind_of_order_is_decided_in_this_method": false, "net_moment_μB_per_formula_unit": 0.0, "dimensions_of_bonding": 3, "is_polar": false, "nearest_neighbours_Å": {"Ni–Ga": 2.44, "Pd–Ga": 2.44, "Y–Pd": 3.13}, "neighbours": {"Y": "6 Pd (4 at 3.13 and 2 at 3.32 Å), 8 Ga (4 at 3.16 and 4 at 3.39 Å) and 2 Ni at 3.32 Å", "Ni": "4 Ga at 2.44 Å, 4 Pd at 2.89 Å and 4 Y at 3.32 Å [distorted cuboctahedron]", "Pd1": "4 Ga at 2.44 Å, 4 Ni at 2.89 Å and 4 Y at 3.32 Å [distorted cuboctahedron]", "Pd2": "5 Ga (1 at 2.47 and 4 at 2.54 Å) and 4 Y at 3.13 Å", "Ga1 and Ga2": "4 Pd at 2.54 Å, 4 Ga at 2.89 Å and 4 Y at 3.39 Å [distorted cuboctahedron]", "Ga3": "2 Ni at 2.44 Å, 3 Pd (2 at 2.44 and 1 at 2.47 Å) and 4 Y at 3.16 Å"}, "lowest_mixture_of_other_formulas": [{"formula": "YPd3Ga2", "space_group": "P6_3/mmc", "share_of_atoms": 0.4, "formation_energy_eV_per_atom": -0.853, "structure_is_from": "Alexandria"}, {"formula": "YPdGa2", "space_group": "Cmcm", "share_of_atoms": 0.4, "formation_energy_eV_per_atom": -0.857, "structure_is_from": "the Materials Project"}, {"formula": "YNi3Ga2", "space_group": "P-62m", "share_of_atoms": 0.2, "formation_energy_eV_per_atom": -0.566, "structure_is_by_analogy": true}], "energy_above_that_mixture_meV_per_atom": 39}, "notes_on_the_results": {"notes": ["The formation energy is relative to hcp Y (ferromagnetic in r²SCAN, unlike the real metal; the moments lower that metal by about 40 meV per Y atom), ferromagnetic fcc Ni, fcc Pd (ferromagnetic in r²SCAN, unlike the real metal; the moments lower that metal by about 10 meV per Pd atom) and α-Ga.", "The YNi₃Ga₂ in the mixture lies 14 meV per atom below a measured form, which is in space group P6/mmm (COD 1523637).", "The magnetic order is undecided, since the lowest states are too close to rank with confidence. DFT often gives a metal weak moments that the real one lacks, so this one's may not be real."]}, "run_times": {"relaxation_and_ground_state": ["The learned potential PET-OMat, first guess at the structure, which DFT may not use (10 atoms): 7 s on 4 vCPUs (AMD EPYC).", "r²SCAN single point, 8 runs (10 atoms): from 16 s (196 k-points, light settings) to 54 s (486 k-points, spin-polarised) on 4 vCPUs (AMD EPYC), summing to 3.8 min.", "r²SCAN single point, 10 runs (spin-polarised): from 21 s (20 atoms, 100 k-points, light settings) to 2.5 min (40 atoms, 144 k-points) on 16 vCPUs (AMD EPYC), summing to 8.3 min.", "r²SCAN relaxation (10 atoms, 200 k-points, spin-polarised, 8 steps): 34 s on 16 vCPUs (AMD EPYC).", "r²SCAN single point with band energies (40 atoms, 144 k-points, bands at 59 k-points, spin-polarised): 2.9 min on 16 vCPUs (AMD EPYC).", "Together these used 3.4 vCPU-hours."]}}